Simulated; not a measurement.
{"formula": "Y2Pt9Al16", "space_group": "Immm", "property": "optical response and colour of a metal", "method": {"name": "r²SCAN", "program": "dft", "known_error": "In our tests on 21 metals, its reflectance near 633 nm missed the measured one by 4 percentage points in the median, but by 19 to 28 in copper, TiN and AuAl₂, and in an earlier test by 38 in VN."}, "notes": ["The spectrum is that of independent particles, without local fields or spin–orbit coupling. The free electrons' damping isn't calculated, but taken as 0.1 eV. The transitions between bands are smeared by 0.1 eV, and their lifetimes, which would smooth peaks and dips, are left out.", "A reflectance is a flat surface's at normal incidence, and the colour is that of its mirror reflection in daylight. They and ε are means over polarisations. The film is free-standing and has that mean ε, and the sunlight is AM1.5G. The sphere is far smaller than the wavelength, and a value for a range is a mean over photon energy.", "The lowest plasmon is taken as the first energy at which ε₁ rises through zero with an ε₂ under 2, or under 5 if that zero is sharp. The strongest peak of energy loss can lie far higher. Over 8 eV ε₁ often grazes zero, so the plasmon can be many eV wide, and another zero could have counted. Its energy hasn't been tested against measurement."], "structure": {"cell": {"a": 4.119, "b": 11.932, "c": 18.186}, "sites": [["Y", "4i", 0, 0, 0.2283], ["Pt", "2a", 0, 0, 0], ["Pt", "4h", 0, 0.2489, 0.5], ["Pt", "4j", 0.5, 0, 0.3738], ["Pt", "8l", 0, 0.3162, 0.3399], ["Al", "4g", 0, 0.3864, 0], ["Al", "4j", 0.5, 0, 0.0881], ["Al", "8l", 0, 0.1191, 0.3913], ["Al", "8l", 0, 0.1704, 0.0799], ["Al", "8l", 0, 0.3088, 0.2044]], "relaxed_in": "r²SCAN", "starting_structure": "a guess, made by putting other elements into another crystal's structure, and relaxing or resizing it with learned potentials"}, "values": {"unscreened_plasma_energy_of_free_electrons_eV": 4.03, "least_unscreened_plasma_energy_over_polarisations_eV": 2.17, "polarisation_of_plasmon_and_onset": "along a", "lowest_plasmon_eV": 17.58, "interband_onset_eV": null, "reflectance_percent": {"450 nm": 44, "550 nm": 50, "633 nm": 54, "650 nm": 55}, "permittivity_at_633_nm": {"ε1": -2.0, "ε2": 17}, "interband_ε2": {"0.5 eV": 71, "0.75 eV": 41, "1 eV": 34, "1.25 eV": 25, "1.5 eV": 19, "2 eV": 16, "3 eV": 13, "5 eV": 7.8}, "plasmonic_quality_−ε1/ε2_at_633_nm": 0.12, "colour_CIELAB": {"L*": 76, "a*": 2, "b*": 6, "C*": 7}, "sunlight_absorbed_by_an_opaque_piece_percent": 42, "daylight_through_a_10_nm_film_percent": 30, "width_of_hyperbolic_range_eV": 0.0, "absorption_of_a_small_sphere_in_water_um2_per_um3": {"400 to 700 nm": 18, "700 to 1350 nm": 5.7}, "mean_interband_ε2_from_800_to_2500_nm": 35}, "ground_state": {"method": "r²SCAN", "program": "dft", "energy_above_hull_meV_per_atom": 12, "magnetic_order": "none"}, "notes_on_the_results": {"notes": ["The free electrons' plasma energy is 4.03 eV (5.8 along a, 3.2 along b and 2.2 along c). The plasmon is given for light polarised along a, where the crystal conducts best. That polarisation's ε₁ first rises through zero at 2.43 eV, but with an ε₂ of 9.1 that is too damped to count as a plasmon. The lowest zero that is sharp, or has little loss, is the plasmon at 17.58 eV.", "For light polarised along a, the ε₂ of the transitions between bands is already over 1 at 0.3 eV, the lowest energy that is looked at, so no onset is given. A clear window, in which it stays under 1 just above the plasmon, is looked for only where the plasmon lies under 5 eV.", "At 633 nm, by axis, ε is −5.3 + 11i along a, −3.8 + 23i along b and 3.1 + 17i along c. Depending on the polarisation, it reflects 56% along a, 59% along b and 48% along c, a contrast of 11 points.", "The absorption of a small sphere of it in water has no strong, clear peak between 0.5 and 5 eV, but rises to 65 μm² per μm³ by 5 eV. The sphere's plasmon needs ε₁ near −3.5 and a small ε₂.", "From 0.45 eV to 4.00 eV, ε₁ is negative for one polarisation and positive for another. But to count as hyperbolic it has to be larger in size than ε₂ in both, and no such range is 0.05 eV wide. Within that stretch it comes nearest at 2.42 eV, where ε is −0.08 + 9.1i along a, −4.3 + 14i along b and 4.8 + 16i along c."]}, "run_times": {"this_property": ["r²SCAN single point with independent-particle optics (27 atoms, 144 k-points, 307 bands, k·p interpolation between the k-points): 1.8 min on 16 vCPUs (AMD EPYC)."]}}